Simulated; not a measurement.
{"formula": "InAlP2", "space_group": "P-4m2", "property": "a dopant's or impurity's charge states, levels and formation energy", "of": {"defect": "Ca on In's site"}, "series": ["Guests on In's site in InAlP2 (P-4m2)", "Ca on In's site in different crystals"], "results": {"r²SCAN": {"method": {"name": "r²SCAN supercell at one k-point, searched from several starting structures in PBEsol, corrected for its size, and set against HSE06's band edges, with the energies of the states that are stable or nearly so from a larger supercell of 96 atoms", "program": "VASP 6.6.1 for the supercells and the alignment of the band edges, and our DFT code for the host's permittivities, gap in HSE06 and competing phases, with our own scripts for the search, the relaxations and the size correction", "known_error": "As it's run here, 23 levels of single acceptors were 0.20 eV from measured ones on average, or 48% of their mean depth, and mostly too deep. It gave no value for 1 more, which may be the harder ones. The tests of the method as it's run here weren't blind: the calculation, and our rules for which values count, were refined after results on those cases had been seen, though nothing was fitted to them. With earlier builds and no larger supercell, a blind test missed our pass mark on 15 acceptors, whose depths were 0.20 eV from measured ones on average (75% of the mean depth), and mostly too large. Localised holes have come out as much as 0.8 eV too deep, which for Zn in Ga₂O₃ was 108% of the measured depth. Formation energies were checked only for 8 interstitial 3d metals in Si, and were 0.43 eV (16%) from measured ones on average, and mostly too low.", "formation_energies": "They are VASP's, all lowered by 0.03 eV, which is our DFT code's difference from it on single points at a charge of −1, each with its own elements. That is because VASP's PAW files here are lighter."}, "values": {"host_band_gap_in_HSE06_eV": 2.27, "stable_charges": [0, -1], "further_charges_may_be_stable": true, "transition_levels": [{"charges": "0/-1", "rests_on": "the carrier's orbital in the distorted cell without it, which avoids self-interaction", "above_valence_band_eV": 0.35, "below_conduction_band_eV": 1.92}], "formation_energy_with_fermi_level_at_valence_band_top_eV": {"0": 2.39, "-1": 2.75}, "formation_energy_with_fermi_level_in_mid_gap_eV": 1.61, "growth_for_these_energies": {"favours_the_defect": "most", "chemical_potentials_from_elements_at_0_K_eV": {"Ca": -2.4, "In": -0.52}, "in_equilibrium_with": ["the phases into which the crystal would decompose, in its place", "solid InP from the Materials Project", "solid AlP from the Materials Project", "solid Ca₅P₈ from the Materials Project", "solid Ca₃Al₂P₄ from the Materials Project"]}, "unpaired_electrons": {"0": 1, "-1": 0}}, "bader_charges": {"method": "Bader's partition of r²SCAN's density in our DFT code, on VASP's structures and spins, in units of e. They are usually much smaller than formal charges.", "by_the_cell's_charge": {"−1": {"guest": 1.42, "atom_that_it_replaces": 0.97, "nearest_neighbours": [{"element": "P", "count": 4, "mean_charge": -1.84, "in_the_perfect_crystal": -1.59}]}}}, "second_code": {"method": "Our DFT code repeated the stable states in r²SCAN as single points on VASP's structures and spins, with its own PAW files and its own energies of the elements. It then searched each for a lower electronic state, with the spin free and the atoms held. The structures, the band edges, any change in a larger supercell and any hydrogen-like estimate are taken from the first calculation, so those aren't checked. For a localised carrier only the closed shell at its structure was repeated, since its energy is taken from that.", "levels_above_valence_band": {"(0/−1)": {"VASP_eV": 0.35, "dft_eV": 0.34, "difference_as_percent_of_the_gap": -0.5}}, "formation_energy_from_the_elements_in_mid_gap": {"VASP_eV": -0.25, "dft_eV": -0.28, "difference_as_percent": -10.4}, "search_by_charge": {"−1": "It found no state more than 0.05 eV lower."}}}, "HSE06": {"method": {"name": "HSE06 supercell at one k-point, with the atoms relaxed from where r²SCAN left them after a search in PBEsol, and corrected for its size, with r²SCAN's changes of energy in a larger supercell of 96 atoms", "program": "Our DFT code, after the semilocal runs in VASP 6.6.1, with our own scripts for the search, the relaxations and the size correction", "known_error": "As it's run here, 22 levels of single acceptors were 0.12 eV from measured ones on average, or 29% of their mean depth. It gave no value for 2 more, which may be the harder ones. The tests of the method as it's run here weren't blind: the calculation, and our rules for which values count, were refined after results on those cases had been seen, though nothing was fitted to them. It usually binds a localised hole less deeply than the study in r²SCAN does."}, "values": {"host_band_gap_eV": 2.27, "stable_charges": [0, -1], "further_charges_may_be_stable": true, "transition_levels": [{"charges": "0/-1", "above_valence_band_eV": 0.23, "below_conduction_band_eV": 2.03}]}}, "DD-RSH-CAM": {"method": {"name": "DD-RSH-CAM supercell at one k-point, with the atoms relaxed from where r²SCAN left them after a search in PBEsol, and corrected for its size, with r²SCAN's changes of energy in a larger supercell of 96 atoms", "program": "Our DFT code, after the semilocal runs in VASP 6.6.1, with our own scripts for the search, the relaxations and the size correction", "known_error": "As it's run here, 20 levels of single acceptors were 0.53 eV from measured ones on average, or 122% of their mean depth, and mostly too deep. We count that as a miss. It gave no value for 4 more, which may be the harder ones. The tests of the method as it's run here weren't blind: the calculation, and our rules for which values count, were refined after results on those cases had been seen, though nothing was fitted to them. Localised holes have come out over 1 eV too deep, which for Li in MgO is over 150% of the measured depth."}, "values": {"stable_charges": null, "transition_levels": null}}}, "formation_energy_from_the_elements_in_mid_gap": {"about": "The guest comes from its element at 0 K, and any atom that it replaces returns to its own, so no compound limits their chemical potentials. The Fermi level is in the middle of HSE06's gap, and each method has its own lowest charge there. The elements have r²SCAN's structures and magnetic orders in each method, but for weak moments and moves worth under 0.05 eV, and any change that r²SCAN found in a larger supercell is added in each. Unless it's noted otherwise, the r²SCAN and rev-vdW-DF2 values are VASP's, shifted by our DFT code's difference from it on single points in r²SCAN. The HSE06 value comes from the same code and supercells as its levels, with no dispersion forces. The rev-vdW-DF2 value comes from single points in VASP on r²SCAN's structures and spins, at each charge within 0.5 eV of the lowest in r²SCAN. HSE06's and rev-vdW-DF2's formation energies haven't been checked against measurements.", "r²SCAN": {"program": "VASP, shifted towards our DFT code", "charge": -1, "energy_eV": -0.28}, "HSE06": {"program": "our DFT code", "charge": -1, "energy_eV": -0.23, "by_charge_with_fermi_level_at_valence_band_top_eV": {"0": 0.68, "−1": 0.91}}, "rev-vdW-DF2": {"program": "VASP, shifted towards our DFT code", "charge": -1, "energy_eV": -0.46}, "agreement": {"on_the_sign": "they agree", "spread_eV": 0.23, "spread_as_percent_of_the_mean_size": 71}}, "explaining_quantities": {"about": "These are for the first supercell, and the charges that came out stable, except those whose energy is only an estimate. Each functional relaxes from the last one's structure, and stops once it's predicted to gain under 8 meV more (16 in r²SCAN, after its first step), so distances may be a few hundredths of an Å off its own minimum, or still the last one's. One k-point can split bonds that should be equal, by as much as 6% for a soft centre in a narrow gap, and so a splitting of that size doesn't show a real distortion. A guest's move off its site may be false too. Orbitals are Kohn–Sham ones at the supercell's one k-point, which misses the band edges, and count from that functional's own valence-band top with no correction for the cell's charge, so they aren't transition levels. The nearest atoms needn't all be bonded.", "host_band_edges_on_r²SCAN's_structure_with_the_mean_potentials_aligned": {"r²SCAN": {"valence_band_top_eV": 0.0, "conduction_band_bottom_eV": 1.92}, "HSE06": {"valence_band_top_eV": -0.27, "conduction_band_bottom_eV": 2.0}}, "host_static_permittivity_in_r²SCAN_principal_values": [10.9, 10.9, 11.0], "r²SCAN": {"moments_and_shares": "within VASP's atomic spheres", "nearest_atoms_of_the_replaced_atom_Å": {"P": [2.54, 2.54, 2.54, 2.54]}, "by_charge": {"0": {"nearest_atoms_Å": {"P": [2.73, 2.73, 2.75, 2.77]}, "guest_off_its_site_Å": 0.16, "largest_move_of_a_host_atom_Å": 0.36, "percent_of_the_trapped_carrier_on_the_guest": 8}, "-1": {"nearest_atoms_Å": {"P": [2.71, 2.71, 2.71, 2.72]}, "guest_off_its_site_Å": 0.01, "largest_move_of_a_host_atom_Å": 0.19, "the_cell's_moment_μB": 0, "highest_filled_orbital": {"eV": -0.07, "percent_on_the_guest": 8}, "lowest_empty_orbital": {"eV": 2.18, "percent_on_the_guest": 3}}}}, "HSE06": {"moments_and_shares": "Hirshfeld's and Voronoi's, in our DFT code", "nearest_atoms_of_the_replaced_atom_Å": {"P": [2.54, 2.54, 2.54, 2.54]}, "by_charge": {"0": {"nearest_atoms_Å": {"P": [2.7, 2.7, 2.72, 2.8]}, "guest_off_its_site_Å": 0.23, "largest_move_of_a_host_atom_Å": 0.47, "the_cell's_moment_μB": 1, "moment_on_the_guest_μB": 0.08, "highest_filled_orbital": {"eV": -0.28, "percent_on_the_guest": 5}, "lowest_empty_orbital": {"eV": 0.48, "percent_on_the_guest": 8}}, "-1": {"nearest_atoms_Å": {"P": [2.68, 2.68, 2.69, 2.69]}, "guest_off_its_site_Å": 0.01, "largest_move_of_a_host_atom_Å": 0.16, "the_cell's_moment_μB": 0, "highest_filled_orbital": {"eV": -0.17, "percent_on_the_guest": 6}, "lowest_empty_orbital": {"eV": 2.57, "percent_on_the_guest": 2}}}}, "DD-RSH-CAM": {"moments_and_shares": "Hirshfeld's and Voronoi's, in our DFT code", "nearest_atoms_of_the_replaced_atom_Å": {"P": [2.54, 2.54, 2.54, 2.54]}, "by_charge": {"0": {"is_settled": false, "nearest_atoms_Å": {"P": [2.7, 2.7, 2.73, 2.78]}, "guest_off_its_site_Å": 0.2, "largest_move_of_a_host_atom_Å": 0.44, "the_cell's_moment_μB": 1, "moment_on_the_guest_μB": 0.08, "highest_filled_orbital": {"eV": -0.27, "percent_on_the_guest": 5}, "lowest_empty_orbital": {"eV": 0.61, "percent_on_the_guest": 7}}, "-1": {"is_settled": false, "nearest_atoms_Å": {"P": [2.68, 2.68, 2.68, 2.68]}, "guest_off_its_site_Å": 0.01, "largest_move_of_a_host_atom_Å": 0.16, "the_cell's_moment_μB": 0, "highest_filled_orbital": {"eV": -0.16, "percent_on_the_guest": 6}, "lowest_empty_orbital": {"eV": 2.69, "percent_on_the_guest": 2}}}}}, "structure": {"host": {"relaxed_in": "r²SCAN", "relaxed_by": "our DFT code", "cell": {"a": 4.016, "c": 5.694}, "sites": [["In", "1a", 0, 0, 0], ["Al", "1c", 0.5, 0.5, 0.5], ["P", "2g", 0, 0.5, 0.2724]], "starting_structure": "a calculated one, made by putting other elements into a structure from the Materials Project or the Crystallography Open Database and relaxing it with the learned potential PET-OMat"}, "defect_in_r²SCAN": {"supercell_vectors_Å": [[-4.016, -8.033, -5.694], [4.016, -8.033, 5.694], [-8.033, 4.016, 5.694]], "the_16_nearest_atoms_from_the_guest_by_charge_Å": {"0": [["P", -2.05, -0.06, -1.8], ["P", 2.05, -0.05, -1.8], ["P", 0.0, -2.25, 1.59], ["P", 0.0, 2.23, 1.64], ["In", 3.97, -0.03, -0.16], ["In", 0.02, 3.97, -0.2], ["In", -3.98, -0.06, -0.2], ["Al", -2.07, 1.99, 2.77], ["Al", 2.07, 2.0, 2.77], ["Al", 2.04, -2.09, 2.75], ["Al", -2.04, -2.09, 2.76], ["In", 0.02, -4.05, -0.17], ["Al", -2.02, 1.94, -3.03], ["Al", 2.03, 1.94, -3.03], ["Al", -2.01, -2.05, -3.03], ["Al", 2.03, -2.04, -3.03]], "-1": [["P", 0.02, 2.12, 1.69], ["P", 0.01, -2.11, 1.69], ["P", -2.11, -0.01, -1.71], ["P", 2.12, -0.01, -1.7], ["In", 0.01, 3.97, 0.01], ["In", 0.02, -3.97, 0.01], ["In", 3.99, 0.01, -0.01], ["In", -3.99, -0.02, -0.06], ["Al", -2.0, 2.04, 2.87], ["Al", -2.0, -2.04, 2.88], ["Al", -2.04, 1.99, -2.9], ["Al", 2.01, -2.05, 2.89], ["Al", 2.04, 1.99, -2.91], ["Al", -2.04, -2.02, -2.9], ["Al", 2.02, 2.05, 2.89], ["Al", 2.05, -2.01, -2.91]]}}}, "notes": {"on all the methods": ["Charges from +1 to −1 were calculated, in a supercell of 48 atoms whose images lie 10.6 Å apart. There, at one mean-value k-point, away from Γ, VASP relaxed 19 defect structures with PBEsol, and then, with r²SCAN, the best at each charge that the defect held. A relaxation stops, often at its first step in the second functional, once it is predicted to gain under 4 meV more in the first or 8 meV in the second (16 after its first step), and that gain is counted. One that runs out of steps may have up to 50 meV left. The size correction (after Kumagai and Oba) uses a static permittivity of 10.9 to 11.0 by axis. Of the structures in PBEsol, 8 began from random distortions, at charges of 0 and −1. Where PBEsol left other forms near the best there, the lowest few were relaxed in r²SCAN too. That stage found no clearly lower state that is counted.", "Every value leaves out spin–orbit coupling, which in r²SCAN narrows the host's gap by 0.05 eV (3%).", "The host was relaxed with its symmetry kept. On a coarser k-mesh that both codes took, VASP's gap with the supercell's PAW files differs from our DFT code's in HSE06 by +0.003 eV (+0.1%), and in DD-RSH-CAM by +0.011 eV (+0.5%).", "DD-RSH-CAM's share of exact exchange comes from the electronic permittivity in r²SCAN, and wasn't made self-consistent. Fitted to the screening in the random-phase approximation on r²SCAN's bands, its inverse range is 1.22 Å⁻¹.", "The search can still miss a lower structure. In 91 settled defects of a random sample, twelve further random starting structures at each charge that they held lowered the least energy at some Fermi level by over 0.1 eV in 11, in r²SCAN's first supercell. The median of those falls was 0.4 eV (17% of the gap), and the largest 1.9 eV. Counting unstable charges too, 27 of 424 states fell by over 0.1 eV. This record's values include no such further random structures.", "To scale any error here, 0.1 eV is 4.4% of this crystal's gap in HSE06. The tests and other runs of ours that the methods' notes cite mostly used earlier builds of the programs."], "on r²SCAN": ["Aligned by the mean electrostatic potential, HSE06's valence-band top lies 0.27 eV below r²SCAN's, and its conduction-band bottom 0.08 eV above r²SCAN's, whose gap is 1.92 eV with the supercell's settings. Unless it is said below, a deep level stays put while those edges move, so its depth changes by that edge's shift.", "With r²SCAN, VASP also relaxed the states that are stable or nearly so in a larger supercell, of 96 atoms whose images lie 13.9 Å apart, and corrected them likewise. That changed their energies by +0.03 eV at 0, +0.04 eV at 0 with the hole trapped, +0.12 eV at 0 with the hole trapped in another way and +0.06 eV at −1. The results include those changes, while the structures and the relaxation that follows a capture are the first cell's. Any other charge takes the change of the nearest one that was repeated without a trapped carrier. Counting from the valence-band top, the first cell alone gave (0/−1) at 0.36 eV.", "At the level (0/−1) the hole is localised on and around one P (one with 2 Al, 1 Ca and 1 In neighbours), though it is at the point of spreading. Its energy is taken from the orbital that it empties, in the distorted cell with that orbital filled, since r²SCAN would spread it out, and moves with the valence-band top from r²SCAN to HSE06. It isn't known whether the defect can turn positive, since no starting structure put a second hole into the first one's distortion.", "At a charge of −1, it has 4 P at 2.71 Å, where In had 4 P at 2.54 Å. At a charge of 0 the defect has the localised hole. 34% of its orbital is on one P, with 24% in all on two more P and 8% on one Ca, up to 4.5 Å away. The first P's 2 bonds to Al, of 2.34 Å, lengthen by 0.04 Å, its bond to In, of 2.50 Å, lengthens by 0.03 Å, and its bond to Ca, of 2.71 Å, lengthens by 0.06 Å.", "These energies put the crystal 14 meV per atom above its competing phases of other formulas, which is within the functional's error, so it is taken as level with them, which narrows the chemical potentials' range or fixes them.", "The following capture's numbers are only for information, and aren't settled, since the carrier is loosely trapped, and in an earlier test in GaN such a one's emission came out 0.8 eV too low, or 23% of its gap. At a charge of 0 the defect can capture an electron from the conduction-band bottom, which frees 1.91 eV. The atoms then move, by 2.1 amu^½ Å in mass-weighted distance, and give 0.22 eV to phonons, so the emission peaks at 1.70 eV. Of that relaxation, 0.05 eV is the correction for the cell's size, mostly for the ions' polarisation beyond it. The motion and its forces are only those within the cell. By the forces that set off that motion, the phonons' mean energy is 32 meV, and so the Huang–Rhys factor is 6.9. That makes the band 0.20 eV wide at half its height in the cold, and 0.26 eV at 300 K. The two states' parabolas cross 3.3 eV up, which is the classical barrier to capture without light. Any error in HSE06's gap passes into these energies.", "In GaN, two holes that spread as far over their neighbours as this one still came out about 0.2 eV too deep, or 6% of its gap, in the larger supercell.", "The chemical potentials rest on energies at 0 K in r²SCAN, by our DFT code, of the elements, the host and any competing phases, each relaxed within its symmetry and searched for lower magnetic states in small cells. Those phases were picked from lists of known and predicted crystals by earlier calculations and learned potentials' estimates, so one may have been missed. Unmeasured cells that seem to be only the host with a little of the guest weren't counted.", "Only the nearest neighbours are listed, so longer bonds may be left out."], "on HSE06": ["Our DFT code then relaxed the perfect cell and four of the defect's structures in HSE06, on the same lattice. The perfect cell's atoms hardly moved. The valence-band top and the gap of 2.27 eV are HSE06's by our DFT code for the crystal's own cell, whose atoms were relaxed likewise, but on a k-mesh and with its symmetry kept. That hardly changed the gap.", "At each structure's end our DFT code searched for a lower electronic state, with the net spin free. The atoms were held in that search, so it can miss a state that is lower only once they have moved. For the states that count it found none more than 0.03 eV lower.", "With r²SCAN, VASP also relaxed the states that are stable or nearly so in a larger supercell, of 96 atoms whose images lie 13.9 Å apart, and corrected them likewise. That changed their energies by +0.04 eV at 0 and +0.06 eV at −1. HSE06 wasn't run in that cell, and its energies at those charges are given the same changes. Any other charge takes the change of the nearest one that was repeated without a trapped carrier. Where its own hole is spread and not trapped, that state takes the change of the one without it.", "No positive state was found to be stable in the gap (but no starting structure put a second hole into the first one's distortion).", "Counting from the valence-band top, the study from r²SCAN's energies, in the same gap, has (0/−1) at 0.35 eV. That study's energy at a charge of 0 isn't plain r²SCAN's, whose self-interaction tends to spread a carrier. The trapped hole's energy is taken from its orbital, as calculated in the same structure without that carrier.", "At a charge of −1, it has 4 P at 2.69 Å, where In had 4 P at 2.54 Å. At a charge of 0, with one unpaired electron and 48% of the atoms' spin on one P, it has 4 P at 2.70 to 2.80 Å, where In had 4 P at 2.54 Å.", "The defect's own relaxation in HSE06 gained 0.05 eV at 0 and 0.01 eV at −1. With self-interaction taken out, the study in r²SCAN traps a hole 0.35 eV from the valence-band top, at a charge of 0. Methods can differ by half an eV or more on such a carrier, even on one structure.", "Of that relaxation, 0.05 eV is the correction for the cell's size, mostly for the ions' polarisation beyond it. The motion and its forces are only those within the cell. By the forces that set off that motion, the phonons' mean energy is 31 meV, and so the Huang–Rhys factor is 10. That makes the band 0.23 eV wide at half its height in the cold, and 0.32 eV at 300 K. The two states' parabolas cross 2.3 eV up, which is the classical barrier to capture without light. Any error in HSE06's gap passes into these energies. Stiff modes rule the phonons' mean energy, so the Huang–Rhys factor is a lower bound. This hybrid's light, as it's calculated here, wasn't checked against measurement.", "These further numbers aren't settled. A state at a charge of +1 isn't counted, since a carrier is held only weakly or loosely, and a distortion that wasn't calculated might trap it. If it is counted, then by HSE06's own states, at +1, 0 and −1, the uncounted state at a charge of +1 misses being stable by 0.14 eV. The energy of so spread a hole depends on the cell. At its one k-point, the perfect crystal's highest filled level lies 0.41 eV below the valence-band top, and the hole gains up to 0.12 eV by exchange with itself.", "The search can miss holes that are trapped on separate anions, and the hybrid was given a further start for them only where its notes say so, on one choice of atoms. So a state with several holes may lie lower than any here, by some tenths of an eV or more, which would move or add levels on the valence band's side.", "Only the nearest neighbours are listed, so longer bonds may be left out."], "on DD-RSH-CAM": ["Our DFT code then relaxed the perfect cell and four of the defect's structures in DD-RSH-CAM, on the same lattice. The perfect cell's atoms moved by up to 0.01 Å, which gained 0.00 eV, and the defect's structures were given the same moves beforehand. The valence-band top and the gap of 2.38 eV are DD-RSH-CAM's by our DFT code for the crystal's own cell, whose atoms were relaxed likewise, but on a k-mesh and with its symmetry kept. That hardly changed the gap. DD-RSH-CAM's share of exact exchange falls from 100% at short range to 12% at long range, which is the inverse of the crystal's electronic permittivity, and is half way between at 0.4 Å.", "At each structure's end our DFT code searched for a lower electronic state, with the net spin free. The atoms were held in that search, so it can miss a state that is lower only once they have moved. For the states that count it found none more than 0.03 eV lower.", "With r²SCAN, VASP also relaxed the states that are stable or nearly so in a larger supercell, of 96 atoms whose images lie 13.9 Å apart, and corrected them likewise. That changed their energies by +0.04 eV at 0 and +0.06 eV at −1. DD-RSH-CAM wasn't run in that cell, and its energies at those charges are given the same changes. Any other charge takes the change of the nearest one that was repeated without a trapped carrier. Where its own hole is spread and not trapped, that state takes the change of the one without it.", "Its levels in DD-RSH-CAM aren't settled, since at a charge of 0 a carrier has a wide orbital, which in so small a cell gains up to 0.2 eV too much by exchange with itself.", "Counting from the valence-band top, the study from r²SCAN's energies, in HSE06's gap of 2.3 eV, has (0/−1) at 0.35 eV. That puts (0/−1) 1.91 eV below HSE06's conduction-band bottom. That study's energy at a charge of 0 isn't plain r²SCAN's, whose self-interaction tends to spread a carrier. The trapped hole's energy is taken from its orbital, as calculated in the same structure without that carrier.", "These further numbers aren't settled. A state at a charge of +1 isn't counted, since a carrier is held only weakly or loosely, and a distortion that wasn't calculated might trap it. If it is counted, then by DD-RSH-CAM's own states, at +1, 0 and −1, (0/−1) lies 0.33 eV above the valence-band top, and the uncounted state at a charge of +1 misses being stable by 0.01 eV. The energy of so spread a hole depends on the cell. At its one k-point, the perfect crystal's highest filled level lies 0.41 eV below the valence-band top, and the hole gains up to 0.21 eV by exchange with itself."]}, "run_times": ["HSE06 single point, with a search for lower states, in our DFT code, 2 runs (48 atoms): 48 to 66 s each on 8 vCPUs (AMD EPYC, Intel Xeon).", "HSE06 relaxation, with a search for lower states, in our DFT code, 5 runs (48 atoms): 31 to 285 s each on 8 vCPUs (AMD EPYC, Intel Xeon).", "HSE06 band edges of the host in our DFT code (4 atoms): 3 s on 16 vCPUs (AMD EPYC).", "HSE06 relaxation of the host's own cell in our DFT code (4 atoms): 10 s on 8 vCPUs (Intel Xeon).", "HSE06 band edges of the host in our DFT code (4 atoms): 5 s on 8 vCPUs (AMD EPYC).", "DD-RSH-CAM single point, with a search for lower states, in our DFT code (48 atoms): 85 s on 8 vCPUs (AMD EPYC).", "DD-RSH-CAM relaxation, with a search for lower states, in our DFT code, 5 runs (48 atoms): 56 to 474 s each on 8 vCPUs (AMD EPYC, Intel Xeon).", "DD-RSH-CAM band edges of the host in our DFT code (4 atoms): 5 s on 16 vCPUs (AMD EPYC).", "DD-RSH-CAM relaxation of the host's own cell in our DFT code (4 atoms): 28 s on 8 vCPUs (Intel Xeon).", "DD-RSH-CAM band edges of the host in our DFT code (4 atoms): 12 s on 8 vCPUs (Intel Xeon).", "HSE06 single point of a reference in our DFT code, 2 runs (1 atoms): 12 to 15 s each on 8 vCPUs (AMD EPYC).", "r²SCAN single point, with a search for lower states, in our DFT code, 3 runs (48 atoms): 29 to 45 s each on 8 vCPUs (AMD EPYC, Intel Xeon).", "r²SCAN single point of a reference in our DFT code, 2 runs (1 atoms): 4 s each on 8 vCPUs (AMD EPYC)."]}